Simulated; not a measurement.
{"formula": "NaSrAs", "space_group": "P-62m", "property": "lattice thermal conductivity", "of": {"temperature_K": 300}, "method": {"name": "the phonons' Boltzmann equation with three-phonon, four-phonon and isotope scattering, and wave-like tunnelling between branches, on forces from r²SCAN+rVV10", "program": "The DFT code, phono3py 4.13 and FourPhonon 1.3, with our own scripts for the force constants", "known_error": "In our test of r²SCAN near 300 K on 44 crystals that are bonded in three dimensions, it lay typically 13% above single crystals' measured values and 50% above polycrystals', and one in ten was off by a factor of 2."}, "notes": ["The conductivity is a mean over directions, for the perfect lattice as it is at 0 K, whether or not that survives to this temperature.", "The force constants were fitted to the forces in 100 randomly displaced supercells, with Born charges found by perturbation theory with r²SCAN.", "The strongest bonds set the cubic forces' share, which says little of a loosely held atom.", "The carriers' medians are weighted by the heat that each mode carries, and that of the free path needn't be the product of the other two. These medians follow whichever modes still carry the heat, so more scattering can raise them.", "Branches are counted from the lowest at each wavevector.", "The phonons' mesh has 1,053 wavevectors, and a listed mode's share of the heat is that of all its equivalent wavevectors together. The modes nearest Γ also stand for the longer waves that the mesh misses, so their shares, and those of the lowest frequencies, depend on the mesh.", "Tunnelling between branches is in the conductivity, and is left out of the shares of the heat and of the medians.", "An element's sites are numbered in the order in which the structure lists them.", "Wavevectors q are in the reciprocal axes of the conventional cell.", "The remaining notes are on the crystal's structure and ground state.", "The gap in r²SCAN+rVV10 is typically 20 to 30% too narrow, by our tests."], "values": {"conductivity_W_per_m_K": 2.8, "conductivity_by_axis_W_per_m_K": {"a": 2.5, "b": 2.5, "c": 3.3}, "isotopically_pure_conductivity_W_per_m_K": 2.8, "conductivity_in_100_nm_grains_W_per_m_K": 2.1, "conductivity_by_axis_within_one_100_nm_grain_W_per_m_K": {"a": 1.9, "b": 1.9, "c": 2.6}, "frequency_below_which_heat_is_carried_in_100_nm_grains_cm-1": {"50%": 64, "90%": 123}, "percent_of_heat_by_the_lowest_three_branches_in_100_nm_grains": 65, "lattice_thermal_diffusivity_mm2_per_s": 1.9, "isochoric_heat_capacity_MJ_per_m3_K": 1.49, "heat_carriers": {"median_free_path_nm": 21, "median_speed_km_per_s": 2.3, "median_lifetime_ps": 9.1, "percent_of_heat_capacity_that_carries_half_the_heat": 1.8}, "frequency_below_which_heat_is_carried_cm-1": {"50%": 57, "90%": 116}, "percent_of_heat_by_frequency_cm-1": {"0 to 20": 6, "20 to 40": 24, "40 to 60": 24, "60 to 80": 19, "80 to 100": 11, "100 to 120": 7, "120 to 140": 5, "over 140": 4}, "percent_of_heat_by_branch": {"1": 25, "2": 21, "3": 26, "4": 3, "5": 2, "6": 2, "7 to 27": 21}, "modes_that_carry_the_most_heat": [{"branch": 3, "at": "q = (1/9, 0, 0)", "equivalent_wavevectors": 6, "frequency_cm-1": 24, "speed_km_per_s": 4.3, "lifetime_ps": 32, "percent_of_heat": 3.8}, {"branch": 1, "at": "q = (1/9, 0, 1/13)", "equivalent_wavevectors": 12, "frequency_cm-1": 21, "speed_km_per_s": 2.6, "lifetime_ps": 46, "percent_of_heat": 3.7}, {"branch": 1, "at": "q = (1/9, 0, 0)", "equivalent_wavevectors": 6, "frequency_cm-1": 14, "speed_km_per_s": 2.6, "lifetime_ps": 71, "percent_of_heat": 3.1}, {"branch": 3, "at": "q = (1/9, 0, 1/13)", "equivalent_wavevectors": 12, "frequency_cm-1": 36, "speed_km_per_s": 4.5, "lifetime_ps": 13, "percent_of_heat": 3.0}, {"branch": 3, "at": "q = (1/9, 0, 2/13)", "equivalent_wavevectors": 12, "frequency_cm-1": 57, "speed_km_per_s": 4.2, "lifetime_ps": 14, "percent_of_heat": 2.2}, {"branch": 3, "at": "q = (0, 0, 1/13)", "equivalent_wavevectors": 2, "frequency_cm-1": 26, "speed_km_per_s": 4.6, "lifetime_ps": 36, "percent_of_heat": 1.9}, {"branch": 2, "at": "q = (1/9, 0, 1/13)", "equivalent_wavevectors": 12, "frequency_cm-1": 22, "speed_km_per_s": 2.7, "lifetime_ps": 22, "percent_of_heat": 1.9}, {"branch": 3, "at": "q = (2/9, 1/9, 1/13)", "equivalent_wavevectors": 24, "frequency_cm-1": 65, "speed_km_per_s": 3.1, "lifetime_ps": 11, "percent_of_heat": 1.8}], "heat_capacity_weighted_anharmonic_linewidth_percent_of_frequency": 1.3, "cubic_forces_at_classical_thermal_displacements_percent_of_harmonic": 18, "four_phonon_percent_of_heat_carrying_phonons_scattering": 9, "tunnelling_percent_of_conductivity": 5}, "structure": {"cell": {"a": 7.79, "c": 4.57}, "sites": [["Na", "3f", 0.2416, 0, 0], ["Sr", "3g", 0.5842, 0, 0.5], ["As", "1b", 0, 0, 0.5], ["As", "2c", "1/3", "2/3", 0]], "relaxed_in": "r²SCAN+rVV10", "starting_structure": "a measured one from the Crystallography Open Database"}, "ground_state": {"method": "r²SCAN+rVV10", "program": "dft", "energy_above_hull_meV_per_atom": 0, "magnetic_order": "none"}, "notes_on_the_results": {"notes": ["The conductivity would be 11% higher without four-phonon scattering, and unchanged in the relaxation-time approximation.", "Our own correction for the longest sound waves, which phono3py's mesh samples poorly, gives 9% of the conductivity.", "The grains' walls are taken to scatter every phonon. The conductivity in grains includes 0.15 W/(m K) of tunnelling, which was calculated again with the walls' scattering added to the modes' widths. The values by axis within one grain include tunnelling.", "Tunnelling isn't calculated again for the mean values without four-phonon scattering and with one isotope of each element, but is held at 0.15 W/(m K).", "By the fitted force constants, the lowest optical mode at Γ is 90 cm⁻¹, moving the atoms mostly perpendicular to c, with 96% of its kinetic energy on Sr; and the lowest mode of the waves that double the cell, at M, is 54 cm⁻¹, moving the atoms mostly perpendicular to c, with 64% of its kinetic energy on Sr and 30% on As (22% on As2). A mode can be low because its atoms are heavy, so these shares needn't show which atom is held most loosely.", "A separate calculation of its harmonic spectrum, by frozen waves, found no imaginary mode at its own wavevectors."]}, "run_times": {"this_property": ["Drawing of randomly displaced supercells: 1 s on 4 vCPUs (Intel Xeon).", "r²SCAN+rVV10 single point, 100 runs: from 7 s (27 atoms, 12 k-points) to 21 s (45 atoms, 12 k-points) on 16 vCPUs (AMD EPYC), summing to 21 min.", "r²SCAN+rVV10 single point, 4 runs (27 atoms, 2×2×2 k-mesh): 21 to 23 s each on 4 vCPUs (AMD EPYC), summing to 89 s.", "r²SCAN DFPT permittivity and Born charges with their ground state (9 atoms, 112 k-points, 360-point k-mesh for the density and further k-points of its own for the field's response): 48 s on 16 vCPUs (AMD EPYC).", "phono3py and FourPhonon, phonon Boltzmann transport with three-phonon scattering and randomly sampled four-phonon processes, after a fit of force constants to given forces (9 atoms, 1,053 three-phonon q-points): 3.0 min on 16 vCPUs (AMD EPYC).", "Together these used 6.8 vCPU-hours."]}}